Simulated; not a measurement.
{"formula": "Ba2BiGaO6", "space_group": "R-3m", "property": "relaxed structure and formation energy", "method": {"name": "r²SCAN", "program": "dft", "known_error": "On oxides and halides in our tests, it missed measured formation enthalpies by 0.07 eV per atom and volumes by 1% on average. Its competing phases and elements may have used any of our builds. Put on one zero, their energies agreed within 0.13 meV per atom in nine of ten, but about one magnetic run in fifty ended in another state."}, "notes": ["A learned potential took the relaxation's first steps, and DFT finished it. No distortion of lower symmetry was looked for, except any that an order of spins or orbitals brings, so the crystal may be unstable against one.", "The values with spin–orbit coupling rest on a further run, with no atom moved. All the others leave it out. In our tests on four compounds of Pb, formation energies lay 0.12 eV per atom below measured enthalpies on average without the coupling, and 0.03 below with it.", "The hull is built from a list of measured and predicted phases of these elements, in the same method. Most of those were relaxed by a learned potential and then loosely by DFT, which in a few left the potential's cell as it was.", "Without spin–orbit coupling, which lowers free atoms of Tl, Pb, Bi and Po, the cohesive energy is too high.", "A label such as Ba1 counts that element's sites, in the structure's order.", "Our list of phases has no other structure of this formula, so none was compared."], "structure": {"cell": {"a": 5.879, "c": 29.443}, "sites": [["Ba", "6c", 0, 0, 0.1311], ["Ba", "6c", 0, 0, 0.2851], ["Bi", "6c", 0, 0, 0.408], ["Ga", "3a", 0, 0, 0], ["Ga", "3b", 0, 0, 0.5], ["O", "18h", 0.1541, 0.8459, 0.4574], ["O", "18h", 0.1592, 0.8408, 0.0391]], "relaxed_in": "r²SCAN", "before_relaxation": {"source": "a calculated one from the Alexandria database", "space_group": "R-3m", "cell": {"a": 5.969, "c": 29.931}, "sites": [["Ba", "6c", 0, 0, 0.1302], ["Ba", "6c", 0, 0, 0.2851], ["Bi", "6c", 0, 0, 0.4083], ["Ga", "3a", 0, 0, 0], ["Ga", "3b", 0, 0, 0.5], ["O", "18h", 0.1546, 0.8454, 0.4575], ["O", "18h", 0.158, 0.842, 0.0393]]}}, "values": {"formation_energy_eV_per_atom": -2.126, "energy_above_hull_meV_per_atom": 43, "cohesive_energy_eV_per_atom": 4.75, "band_gap_eV": 1.03, "gap_is_direct": true, "least_direct_gap_eV": 1.03, "density_g_per_cm3": 7.34, "volume_Å3_per_atom": 14.69, "magnetic_order": "none", "formation_energy_with_spin_orbit_eV_per_atom": -2.081, "band_gap_with_spin_orbit_eV": 1.06, "least_direct_gap_with_spin_orbit_eV": 1.06, "dimensions_of_bonding": 3, "is_polar": false, "nearest_neighbours_Å": {"Ga–O": 1.99, "Bi–O": 2.06, "Ba–O": 2.88}, "neighbours": {"Ba1 and Ba2": "12 O at 2.88 to 3.16 Å", "Bi": "6 O (3 at 2.06 and 3 at 2.14 Å) [BiO₆ octahedron, angles 79 to 96°]", "Ga1 and Ga2": "6 O at 1.99 to 2.01 Å [GaO₆ octahedron, angles 85 to 95°]", "O1 and O2": "1 Ga at 1.99 to 2.01 Å, 1 Bi at 2.06 to 2.14 Å (Ga–O–Bi 81 to 175°) and 4 Ba at 2.88 to 3.16 Å"}, "shortest_distances_of_other_pairs_Å": {"Bi–Ga": 2.71, "Ba–Bi": 3.48, "Ba–Ga": 3.55, "Ba–Ba": 3.99}, "lowest_mixture_of_other_formulas": [{"formula": "Ba2Bi2O7", "space_group": "Imma", "share_of_atoms": 0.412, "formation_energy_eV_per_atom": -1.831, "structure_is_by_analogy": true}, {"formula": "Ba3Ga4O9", "space_group": "P-1", "share_of_atoms": 0.4, "formation_energy_eV_per_atom": -2.528, "structure_is_from": "the Materials Project"}, {"formula": "Ba4Bi2O9", "space_group": "P-1", "share_of_atoms": 0.188, "formation_energy_eV_per_atom": -2.152, "structure_is_by_analogy": true}], "energy_above_that_mixture_meV_per_atom": 43}, "notes_on_the_results": {"notes": ["Through its 12 O, Ba1 shares faces with 7 Ba, 3 Bi and 4 Ga, and corners with 9 Ba and 3 Bi. Through its 12 O, Ba2 shares faces with 7 Ba, 4 Bi and 3 Ga, and corners with 9 Ba and 3 Ga. Through its 6 O, Bi shares faces with 7 Ba and 1 Ga, and corners with 3 Ba and 3 Ga. Through its 6 O, Ga1 shares faces with 8 Ba, and corners with 6 Bi. Through its 6 O, Ga2 shares faces with 6 Ba and 2 Bi, and corners with 6 Ba.", "The formation energy is relative to bcc Ba, rhombohedral Bi, α-Ga and O₂ molecules.", "No moments survive from a start with parallel spins.", "The band gap is direct, at Γ.", "At its size, the gap in r²SCAN is typically 20 to 40% too narrow, by our tests, and can be under half the real one."]}, "run_times": {"relaxation_and_ground_state": ["The learned potential PET-MAD, first guess at the structure, which DFT may not use (20 atoms): 15 s on 4 vCPUs (Intel Xeon).", "r²SCAN single point, 3 runs (20 atoms): from 12 s (25 k-points) to 23 s (196 k-points) on 4 vCPUs (Intel Xeon), summing to 56 s.", "r²SCAN relaxation (20 atoms, 64 k-points, 7 steps): 14 s on 16 vCPUs (Intel Xeon).", "r²SCAN single point with band energies (20 atoms, 32 k-points, bands at 39 k-points): 10 s on 16 vCPUs (Intel Xeon).", "r²SCAN single point with band energies (20 atoms, 32 k-points, bands at 3 k-points): 16 s on 4 vCPUs (Intel Xeon).", "r²SCAN+SOC single point with band energies (20 atoms, 25 k-points, bands at 7 k-points): 17 s on 16 vCPUs (Intel Xeon).", "Together these used 17 vCPU-minutes."]}}